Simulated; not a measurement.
{"formula": "LaAlTe3", "space_group": "C2/m", "property": "phonon spectrum", "method": {"name": "harmonic phonons by finite displacements in r²SCAN+rVV10", "program": "The DFT code for the forces and phonopy 4.13 for the interpolation, with our own scripts for the force constants and sums", "known_error": "In our tests of r²SCAN on insulators without moments, the highest optical frequency at Γ, without any longitudinal shift, was typically 1.3% from the measured one (91 crystals) and the entropy at 298 K 1.2% (62), with nine in ten within about 6 and 4%, but one soft polar mode was 30% too low."}, "notes": ["The force constants are from frozen waves at 6 distinct wavevectors, on a superlattice that is at least 9 Å across.", "The LO–TO splitting is from Born charges and ε∞ found by perturbation theory with r²SCAN.", "The optical frequencies at Γ are without the shift of the longitudinal modes.", "On a superlattice under 10 Å across the displacements may be off by 5% or more, since it has few of the long waves on which they rest.", "The sums over the modes are given whether or not the crystal survives to each temperature, and leave out anharmonicity and thermal expansion.", "An instability between the calculated wavevectors could be missed, as could a weak one to a uniform strain.", "The Debye temperature is that of a Debye spectrum with the same mean frequency, and can lie far from the usual one, which rests on the sound waves.", "The dispersion's lines are in the reciprocal axes of the conventional cell, and run from Γ up to the wave that doubles the primitive cell. A point with * is interpolated, which is least sure for the lowest branches, and can make a real mode imaginary. At ζ = 0 the longitudinal modes have their shift for that direction. On a superlattice under 10 Å across, a low mode with * can be off by half or more, as one was in our test of HfVGe.", "Wavevectors q are in the reciprocal axes of the conventional cell.", "The values leave out spin–orbit coupling.", "The remaining notes are on the crystal's structure and ground state.", "Without spin–orbit coupling, a narrow gap in r²SCAN+rVV10 of a compound of Sb, Te, Hg or Tl can be too wide as well as too narrow."], "structure": {"cell": {"a": 13.844, "b": 9.915, "c": 4.786, "beta": 90.35}, "sites": [["La", "4i", 0.233, 0, 0.7628], ["Al", "4g", 0, 0.3128, 0], ["Te", "4i", 0.3976, 0, 0.2605], ["Te", "8j", 0.1415, 0.1972, 0.2606]], "relaxed_in": "r²SCAN+rVV10", "starting_structure": "a calculated one from the Alexandria database"}, "values": {"has_imaginary_modes": false, "highest_frequency_cm-1": 381, "optical_frequencies_at_gamma_cm-1": [49, 63, 66, 69, 70, 72, 77, 79, 89, 89, 90, 96, 103, 109, 118, 119, 123, 123, 134, 150, 159, 229, 264, 287, 314, 342, 351], "highest_longitudinal_frequency_at_gamma_cm-1": 380, "frequencies_at_zone_boundary_cm-1": {"q = (1, 0, 0)": [19, 41, 51, 58, 58, 61, 66, 67, 71, 74, 81, 85, 88, 97, 98, 113, 114, 115, 115, 126, 127, 128, 150, 162, 225, 255, 299, 316, 337, 378], "q = (1/2, 1/2, 0)": [28, 40, 46, 51, 52, 68, 69, 72, 73, 77, 79, 83, 83, 92, 94, 106, 113, 115, 116, 128, 129, 131, 153, 160, 228, 259, 297, 314, 351, 352], "q = (1, 0, 1/2)": [37, 44, 44, 53, 56, 61, 65, 70, 78, 84, 84, 87, 92, 99, 100, 101, 104, 108, 111, 121, 134, 137, 142, 156, 229, 265, 286, 314, 339, 345], "q = (1/2, 1/2, 1/2)": [45, 45, 54, 57, 58, 60, 66, 69, 71, 72, 81, 85, 93, 95, 97, 102, 105, 107, 115, 115, 133, 137, 152, 158, 233, 269, 288, 308, 342, 345], "q = (0, 0, 1/2)": [46, 48, 52, 53, 55, 58, 66, 72, 76, 77, 80, 85, 89, 96, 97, 99, 101, 108, 113, 115, 127, 143, 150, 164, 235, 275, 289, 306, 340, 346]}, "dispersion_cm-1": {"(ζ, 0, 0)": {"ζ = 0": [0, 0, 0, 49, 63, 66, 69, 71, 72, 77, 79, 89, 89, 90, 96, 103, 110, 118, 119, 123, 134, 136, 150, 159, 229, 265, 287, 314, 342, 379], "ζ = 1/2*": [16, 26, 42, 49, 58, 64, 65, 67, 75, 77, 84, 84, 88, 89, 103, 107, 112, 117, 119, 120, 129, 134, 150, 161, 227, 260, 293, 315, 339, 379], "ζ = 1": [19, 41, 51, 58, 58, 61, 66, 67, 71, 74, 81, 85, 88, 97, 98, 113, 114, 115, 115, 126, 127, 128, 150, 162, 225, 255, 299, 316, 337, 378]}, "(0, ζ, 0)": {"ζ = 0": [0, 0, 0, 49, 64, 66, 69, 70, 72, 77, 79, 89, 89, 90, 96, 109, 118, 118, 119, 123, 123, 134, 158, 159, 229, 264, 305, 314, 342, 351], "ζ = 1/2*": [27, 36, 50, 50, 55, 63, 64, 74, 77, 77, 79, 82, 89, 90, 97, 103, 112, 114, 120, 125, 126, 135, 154, 160, 228, 259, 300, 315, 343, 356], "ζ = 1": [19, 41, 51, 58, 58, 61, 66, 67, 71, 74, 81, 85, 88, 97, 98, 113, 114, 115, 115, 126, 127, 128, 150, 162, 225, 255, 299, 316, 337, 378]}, "(0, 0, ζ)": {"ζ = 0": [0, 0, 0, 49, 63, 66, 69, 70, 72, 77, 79, 89, 89, 90, 96, 103, 110, 118, 123, 123, 134, 141, 150, 159, 229, 274, 287, 314, 342, 354], "ζ = 1/4*": [37, 37, 46, 54, 55, 60, 63, 64, 68, 79, 81, 85, 86, 93, 98, 106, 111, 114, 118, 123, 131, 139, 149, 161, 232, 275, 288, 310, 341, 350], "ζ = 1/2": [46, 48, 52, 53, 55, 58, 66, 72, 76, 77, 80, 85, 89, 96, 97, 99, 101, 108, 113, 115, 127, 143, 150, 164, 235, 275, 289, 306, 340, 346]}}, "density_of_states": {"bin_width_cm-1": 20, "percent_of_modes": [0, 4, 12, 17, 15, 15, 9, 6, 1, 0, 0, 3, 0, 3, 3, 3, 1, 5, 1, 0]}, "mean_frequency_cm-1": 132, "mean_frequency_by_element_cm-1": {"La": 95, "Al": 270, "Te": 98}, "debye_temperature_of_the_mean_frequency_K": 253, "widest_gap_cm-1": 61, "branch_groups": [{"branches": 24, "range_cm-1": [0, 164], "kinetic_energy_percent": {"Te": 72, "La": 25}}, {"branches": 1, "range_cm-1": [225, 235], "kinetic_energy_percent": {"Al": 79, "Te": 21}}, {"branches": 1, "range_cm-1": [255, 276], "kinetic_energy_percent": {"Al": 82, "Te": 17}}, {"branches": 2, "range_cm-1": [286, 316], "kinetic_energy_percent": {"Al": 88, "Te": 12}}, {"branches": 2, "range_cm-1": [337, 381], "kinetic_energy_percent": {"Al": 90, "Te": 10}}], "zero_point_energy_meV_per_atom": 24.5, "vibrational_free_energy_meV_per_atom": {"50 K": 23, "100 K": 16, "200 K": -11, "298 K": -49, "600 K": -210, "1000 K": -484}, "vibrational_entropy_J_per_K_mol_atoms": {"50 K": 7.7, "100 K": 18.4, "200 K": 32.8, "298 K": 42.1, "600 K": 59.1, "1000 K": 71.7}, "isochoric_heat_capacity_J_per_K_mol_atoms": {"50 K": 12.0, "100 K": 18.5, "200 K": 22.6, "298 K": 23.8, "600 K": 24.6, "1000 K": 24.8}, "isochoric_specific_heat_at_298_K_J_per_g_K": 0.217, "mean_on_site_force_constant_N_per_m": {"La": 84, "Al": 128, "Te": 94}, "rms_displacement_along_one_axis_at_298_K_Å": {"La": 0.113, "Al": 0.12, "Te": 0.12}, "rms_displacement_along_one_axis_at_0_K_Å": {"La": 0.039, "Al": 0.056, "Te": 0.042}, "rms_displacement_by_axis_at_298_K_Å": {"La": {"a": 0.118, "b": 0.11, "c": 0.11}, "Al": {"a": 0.114, "b": 0.106, "c": 0.138}, "Te": {"a": 0.126, "b": 0.113, "c": 0.12}}}, "ground_state": {"method": "r²SCAN+rVV10", "program": "dft", "energy_above_hull_meV_per_atom": 68, "magnetic_order": "none"}, "notes_on_the_results": {"notes": ["The zone's boundary is listed only where a wave doubles the cell. The softest mode there has 82% of its kinetic energy on Te and 17% on La. Te moves furthest."]}, "run_times": {"this_property": ["r²SCAN+rVV10 single point, 77 runs: from 16 s (10 atoms, 240 k-points) to 2.7 min (20 atoms, 120 k-points) on 16 vCPUs, summing to 93 min.", "r²SCAN DFPT permittivity and Born charges with their ground state (10 atoms, 80 k-points, further k-points of its own for the field's response): 64 s on 16 vCPUs (Intel Xeon).", "phonopy, phonon spectrum and thermal properties from given force constants (10 atoms): 3 s on 4 vCPUs (Intel Xeon).", "phonopy, phonon density of states from given force constants (10 atoms): 2 s on 4 vCPUs (Intel Xeon).", "phonopy, phonon dispersion from given force constants (10 atoms): 1 s on 4 vCPUs (Intel Xeon).", "Together these used 25 vCPU-hours."]}}